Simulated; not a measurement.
{"formula": "Zr4AuC2P", "space_group": "P-6m2", "property": "Mössbauer parameters", "of": {"nucleus": "197Au"}, "method": {"name": "r²SCAN", "program": "dft", "known_error": "Those of linear gold(I) were 11 to 38% too small, and those of square-planar gold(III) up to 1.9 mm/s off, most of all where the measured one is near zero."}, "notes": ["Spin–orbit coupling is left out, which can move the gradients at and beside Au. In our tests it moved some heavy elements' by next to nothing, and Bi's in Bi₂Se₃ by over half.", "The line was fitted to shifts from −1.47 to +2.45 mm/s, so one outside that range may be further off."], "values": {"sites": {"Au": {"isomer_shift_mm_per_s": null, "quadrupole_splitting_mm_per_s": -2.27, "Vzz_1e21_V_per_m2": -21.4, "asymmetry": 0, "Vzz_axis": "along c"}}}, "structure": {"cell": {"a": 3.417, "c": 12.987}, "sites": [["Zr", "2g", 0, 0, 0.3632], ["Zr", "2h", "1/3", "2/3", 0.1657], ["Au", "1a", 0, 0, 0], ["C", "2i", "2/3", "1/3", 0.2632], ["P", "1d", "1/3", "2/3", 0.5]], "relaxed_in": "r²SCAN", "starting_structure": "a calculated one from the Open Quantum Materials Database"}, "ground_state": {"method": "r²SCAN", "program": "dft", "energy_above_hull_meV_per_atom": 52, "magnetic_order": "none"}, "notes_on_the_results": {"notes": ["The parameters are for atoms at rest. Velocities are for the γ ray of 77.3 keV. The splitting has the sign of eQVzz, for the ground level's tabulated quadrupole moment Q of +547 mb (Stone, IAEA, INDC(NDS)-0833, 2021).", "At Au the isomer shift comes out as +7.10 mm/s.", "By Löwdin's projections in the DFT code, Au's d orbitals hold 9.59 electrons, and dxy + dx²−y² − (dxz + dyz)/2 − dz² is +0.06, with z along the axis of Vzz. These counts move charge from anions to cations, so they compare only between sites with like neighbours, and to about 0.03 electron. A positive imbalance makes Vzz more positive, but uneven p orbitals, which aren't counted, often outweigh it.", "The isomer shift is against a source in Pt, from the density at the nucleus by a straight line that is fitted to the measured shifts of 12 sites. It misses those by nearly a fifth of their range, so the shift isn't given as a value."]}, "run_times": {"this_property": ["r²SCAN single point with electric field gradients (8 atoms, 4,032 k-points): 1.7 min on 4 vCPUs (Intel Xeon).", "r²SCAN single point with electric field gradients on a coarser k-mesh as a check (8 atoms, 1,805 k-points): 33 s on 4 vCPUs (Intel Xeon).", "r²SCAN single point (8 atoms, 900 k-points): 38 s on 4 vCPUs (Intel Xeon).", "Together these used 11 vCPU-minutes."]}}